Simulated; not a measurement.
{"formula": "ZnP2O6", "space_group": "C2/c", "property": "band gap under pressure", "method": {"name": "r²SCAN, from cells of slightly less and more volume with the shape and atoms relaxed, at 0 K", "program": "dft", "known_error": "In our tests of r²SCAN on nine mostly stiff crystals without moments, the gap's dE/d ln V was on average 1.0 eV from the measured one and its dE/dP 7 meV per GPa, though a soft crystal's error per GPa can be many times that."}, "notes": ["The remaining notes are on the crystal's structure and ground state.", "The gap in r²SCAN is typically 20 to 30% too narrow, by our tests."], "values": {"gap_slope_with_pressure_meV_per_GPa": 53.3, "gap_slope_with_log_volume_eV": -4.46, "least_direct_gap_slope_with_log_volume_eV": -3.91, "hydrostatic_bulk_modulus_GPa": 83.8}, "structure": {"cell": {"a": 9.752, "b": 8.875, "c": 4.982, "beta": 108.43}, "sites": [["Zn", "4e", 0, 0.1171, 0.25], ["P", "8f", 0.2132, 0.4102, 0.2412], ["O", "8f", 0.125, 0.0733, 0.6577], ["O", "8f", 0.148, 0.494, 0.4585], ["O", "8f", 0.1496, 0.2571, 0.1912]], "relaxed_in": "r²SCAN", "starting_structure": "a measured one from the Crystallography Open Database"}, "ground_state": {"method": "r²SCAN", "program": "dft", "energy_above_hull_meV_per_atom": 0, "band_gap_eV": 5.71, "magnetic_order": "none"}, "notes_on_the_results": {"notes": ["With 2% less and more volume (steps of 0.02 in ln V), and the shape and atoms relaxed, the pressure changes by +1.80 and −1.55 GPa, which is a bulk modulus of 83.8 GPa. Each 1% of volume changes a by 0.36%, b by 0.46% and c by 0.19%, and the angles too.", "The r²SCAN gap changes by +90 meV when squeezed and by −89 meV when stretched, so dE/d ln V is −4.46 eV and dE/dP is 53.3 meV per GPa.", "The least direct gap changes by +79 meV when squeezed and by −77 meV when stretched, so its dE/d ln V is −3.91 eV and its dE/dP is 46.6 meV per GPa."]}, "run_times": {"this_property": ["r²SCAN relaxation in a fixed cell, 9 runs (18 atoms, 196 k-points): from 14 s (1 step) to 70 s (9 steps) on 16 vCPUs (AMD EPYC), summing to 7.0 min.", "r²SCAN single point with band energies, 3 runs (18 atoms, 48 k-points): from 8 s (bands at 57 k-points) to 10 s (bands at 60 k-points) on 16 vCPUs (AMD EPYC), summing to 28 s.", "Together these used 2.0 vCPU-hours."]}}